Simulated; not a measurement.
{"material": "amorphous SiO₂/largely crystalline HfO₂ with an oxide layer of Mg, at 3.6×10¹⁴ cations/cm²", "family": "thinner and thicker dipole layers between amorphous silica and largely crystalline hafnia", "design": {"dopant": "Mg", "codopant": null, "share": 50, "cations": 4}, "added_cations_1e14_per_cm2": {"Mg": 3.63}, "method": "Learned potentials made this structure. NEP89 quenched the two films, and PET-MAD relaxed them, and then, with every mass set to 25 u, melted the middle of the stack at 5000 K, held it at 3200 K for 4.5 ps, cooled it to 1400 K in 9 ps and then to 100 K, and relaxed it. r²SCAN at 500 eV (PAW, Γ point, dipole correction) then relaxed it for up to 12 steps, towards 0.12 eV/Å. Atoms tagged 0 stayed where the potentials put them, and those tagged 2 moved as one body. The undoped stacks' and crystalline oxides' values were calculated beforehand in the DFT code, with the same PAW files. A threshold shift is the vacuum step of a blank, which is the same stack with a layer of HfO₂, less this stack's. The blank's layer has as many cations as this one. What HSE06 adds to the blank is taken from a blank with eight. No cell was tested for whether bonds still join the silica to the hafnia.", "check_against_measurements": "At this dose the method failed its check. With La, Al and Y, mean shifts from the blank were 0.165 V off, where predicting no shift gives 0.166, though the three came out in the measured order. From the stack with no layer, which wasn't the check's zero, they were 0.05 V off. The measured values were interpolated or scaled from other doses, and the other elements and quantities are unchecked at this one. Measured with Mg alone, in other stacks: −0.2 V (Ritzenthaler et al., ICICDT 2015) and −0.5 V (Sato et al., VLSI Symposium 2008), both at unknown doses.", "limits": "There is no silicon channel, gate metal or fixed charge, and the layer was put at the interface by hand. The potentials have no explicit long-range electrostatics. PET-MAD's energies favour large dipoles more than r²SCAN's do, so it probably exaggerates differences between layers. The slab's free faces can set its gap. The melt's height is fixed by an assumed volume for each oxide, which the added thickness mostly repeats.", "note": "This is one small glass. Its step scatters from glass to glass by 0.6 to 1.2 V, depending on the layer, so only the mean of many is a prediction. A state's shares are as the DFT code divides it among the atoms, and another division would give other shares.", "zero_of_the_shifts": "The blank only adds HfO₂ to HfO₂, which should shift nothing, yet its vacuum step lies 0.21 ± 0.05 V from that of the stack with no layer, for an unknown cause. So the zero of these shifts is unsure by about that much, and those from the blank were mostly more negative than the measured ones.", "threshold_shift_of_all_cells_V": {"mean": -0.235, "standard_error": 0.078, "cells": 127, "mean_from_the_stack_with_no_layer": -0.021}, "r2SCAN": {"vacuum_step_hafnia_less_silica_eV": -2.16, "slab_gap_eV": 3.927, "highest_filled_state_shares": {"Si": 0.0, "O": 0.95, "Hf": 0.04, "Mg": 0.01}, "lowest_empty_state_shares": {"Si": 0.0, "O": 0.39, "Hf": 0.61, "Mg": 0.0}, "threshold_shift_V": 0.354, "largest_force_left_eV_per_angstrom": 0.04, "dopants": {"Mg": {"effective_coordination_number": 4.43, "oxygen_bond_angstrom": 2.034, "share_of_its_oxygens_on_Si": 0.33, "share_of_its_oxygens_on_Hf": 0.89}}, "Si_O_Si_bridges": 40, "oxygens_on_one_Si": 16, "O_O_bonds": 0}, "structure_from_the_learned_potentials": {"cell_angstrom": [10.5, 10.5, 27.0], "elements": "Si O O Si O O Si O O O O O O O O O O O Si Si O Si O O O O Si Si O O Si O O Si Si O Si O Si Si O O O O Si Si O O O O O O O Si Si O O O Si Si Si O O Si O O O Si O O O Si O Hf Hf O Hf O O O Hf O O Hf O O O O O O Hf Hf Hf O O O O Hf O Hf Hf O O Hf Hf O O Hf O Hf Hf O Hf O Hf O Hf O O O O O Hf O O Hf O O O Hf O O O O O O O O O O O Hf O Hf Mg Mg Mg Mg O O O O", "tags": "11011001011100100110111101100100010001010000011110010010001101101000101011122212211221222112121122221112122112222112111122112212112121122122111211111111", "positions_angstrom": [[2.351, 10.236, 12.845], [3.351, 6.996, 9.656], [6.627, 9.704, 5.351], [10.396, 9.131, 14.48], [10.423, 4.972, 9.606], [6.718, 4.893, 7.544], [4.509, 2.993, 8.258], [5.887, 2.889, 9.06], [7.6, 8.615, 7.642], [9.292, 0.535, 11.887], [9.132, 5.913, 11.649], [6.797, 8.084, 10.478], [5.556, 5.339, 5.207], [1.045, 4.351, 5.868], [4.096, 9.616, 9.734], [8.348, 3.036, 8.208], [1.243, 9.675, 5.482], [7.519, 4.437, 10.226], [1.628, 5.224, 14.724], [0.204, 8.68, 6.258], [2.511, 9.129, 11.645], [6.178, 7.576, 11.929], [9.586, 2.764, 13.773], [0.263, 7.582, 10.194], [4.457, 6.346, 7.327], [9.356, 10.406, 14.448], [3.58, 8.346, 10.631], [7.862, 9.688, 6.427], [9.864, 2.401, 6.171], [1.901, 3.707, 10.763], [4.021, 10.445, 8.367], [7.293, 3.114, 5.759], [2.915, 6.08, 5.234], [0.668, 3.562, 9.736], [3.371, 5.82, 8.39], [4.822, 3.277, 6.678], [7.117, 3.914, 8.788], [6.228, 5.994, 12.187], [1.555, 5.878, 6.124], [9.725, 6.285, 10.185], [3.652, 4.265, 8.807], [3.831, 10.454, 5.247], [1.917, 5.953, 7.705], [3.85, 1.557, 8.457], [6.113, 4.17, 6.206], [0.12, 0.928, 11.111], [8.573, 6.76, 9.132], [0.277, 5.082, 15.718], [3.561, 0.364, 13.71], [1.891, 1.73, 6.1], [5.171, 9.845, 7.386], [10.312, 2.359, 10.437], [8.015, 0.734, 6.916], [0.844, 2.901, 6.604], [6.499, 9.268, 14.585], [9.223, 9.119, 5.749], [2.683, 10.059, 7.532], [0.941, 3.118, 8.218], [10.458, 9.012, 9.443], [7.833, 8.203, 9.21], [2.395, 0.167, 6.045], [2.388, 6.558, 15.168], [4.633, 7.969, 11.783], [8.362, 2.306, 6.737], [0.679, 10.317, 10.073], [4.749, 7.971, 5.328], [0.517, 7.113, 5.866], [4.431, 6.442, 5.713], [8.891, 9.331, 9.684], [0.293, 8.938, 7.865], [1.484, 1.108, 12.168], [5.069, 9.499, 5.786], [2.524, 3.862, 14.815], [6.527, 2.17, 17.341], [8.999, 3.676, 15.512], [3.794, 9.094, 19.973], [4.911, 7.346, 20.262], [6.276, 0.343, 21.734], [1.123, 5.092, 13.199], [3.792, 5.6, 19.974], [4.909, 0.345, 20.259], [10.29, 2.094, 16.272], [6.893, 2.718, 12.786], [7.575, 9.088, 21.363], [3.794, 2.097, 19.972], [10.363, 7.316, 18.145], [9.044, 5.592, 19.974], [6.32, 2.089, 19.776], [8.719, 0.339, 21.785], [8.335, 4.981, 14.127], [2.13, 3.194, 12.636], [2.326, 9.093, 21.367], [0.9, 5.597, 17.718], [3.47, 3.847, 21.786], [2.293, 4.09, 17.65], [2.736, 1.731, 16.74], [8.719, 3.837, 21.784], [4.909, 3.848, 20.26], [8.724, 7.341, 21.791], [7.571, 2.088, 21.36], [1.212, 8.869, 17.71], [7.527, 9.24, 15.914], [5.162, 2.129, 15.763], [2.324, 2.095, 21.362], [3.808, 7.353, 16.408], [1.028, 3.845, 21.736], [9.046, 9.088, 19.973], [9.188, 0.363, 16.48], [4.644, 5.48, 16.295], [10.163, 7.34, 20.265], [10.159, 3.84, 20.26], [1.075, 9.084, 19.783], [7.574, 5.59, 21.363], [0.167, 0.302, 18.105], [6.305, 9.324, 17.619], [3.475, 7.347, 21.793], [1.132, 2.289, 17.703], [6.487, 0.236, 13.901], [3.947, 2.984, 12.664], [5.118, 0.324, 17.925], [6.322, 9.087, 19.779], [6.282, 7.341, 21.736], [3.827, 3.563, 16.43], [5.116, 3.583, 18.091], [6.278, 3.844, 21.734], [2.323, 5.596, 21.366], [2.395, 7.058, 17.823], [1.07, 2.089, 19.778], [7.886, 1.829, 15.644], [8.289, 1.349, 13.387], [6.322, 5.59, 19.778], [2.832, 9.237, 16.659], [1.072, 5.589, 19.78], [10.305, 3.92, 18.181], [7.708, 0.435, 17.864], [3.47, 0.346, 21.784], [9.043, 2.088, 19.97], [9.875, 7.777, 13.967], [1.032, 7.34, 21.741], [1.028, 0.345, 21.735], [6.718, 8.237, 13.344], [7.516, 4.57, 12.211], [5.347, 7.495, 17.951], [10.16, 0.339, 20.261], [3.771, 0.281, 15.859], [9.85, 6.047, 13.405], [5.171, 1.77, 13.55], [6.116, 5.347, 17.692], [10.495, 9.187, 16.142], [1.316, 9.61, 13.901], [7.498, 3.97, 16.982], [5.157, 8.954, 15.563]]}, "structure_after_r2SCAN": {"cell_angstrom": [10.5, 10.5, 27.0], "elements": "Si O O Si O O Si O O O O O O O O O O O Si Si O Si O O O O Si Si O O Si O O Si Si O Si O Si Si O O O O Si Si O O O O O O O Si Si O O O Si Si Si O O Si O O O Si O O O Si O Hf Hf O Hf O O O Hf O O Hf O O O O O O Hf Hf Hf O O O O Hf O Hf Hf O O Hf Hf O O Hf O Hf Hf O Hf O Hf O Hf O O O O O Hf O O Hf O O O Hf O O O O O O O O O O O Hf O Hf Mg Mg Mg Mg O O O O", "tags": "11011001011100100110111101100100010001010000011110010010001101101000101011122212211221222112121122221112122112222112111122112212112121122122111211111111", "positions_angstrom": [[2.484, 10.231, 12.696], [3.372, 6.972, 9.65], [6.627, 9.704, 5.351], [10.564, 9.131, 14.242], [10.496, 5.0, 9.619], [6.718, 4.893, 7.544], [4.509, 2.993, 8.258], [5.886, 2.897, 9.068], [7.6, 8.615, 7.642], [9.401, 0.496, 11.764], [9.137, 5.94, 11.598], [6.774, 7.963, 10.358], [5.556, 5.339, 5.207], [1.045, 4.351, 5.868], [4.141, 9.606, 9.725], [8.348, 3.036, 8.208], [1.243, 9.675, 5.482], [7.536, 4.478, 10.198], [1.818, 5.264, 14.411], [0.204, 8.68, 6.258], [2.512, 9.076, 11.549], [6.202, 7.494, 11.822], [9.718, 2.816, 13.565], [0.312, 7.606, 10.198], [4.457, 6.346, 7.327], [9.53, 10.403, 14.238], [3.622, 8.315, 10.587], [7.862, 9.688, 6.427], [9.864, 2.401, 6.171], [2.032, 3.699, 10.635], [4.021, 10.445, 8.367], [7.293, 3.114, 5.759], [2.915, 6.08, 5.234], [0.728, 3.594, 9.716], [3.371, 5.82, 8.39], [4.822, 3.277, 6.678], [7.117, 3.914, 8.788], [6.198, 5.925, 12.157], [1.555, 5.878, 6.124], [9.782, 6.313, 10.157], [3.652, 4.265, 8.807], [3.831, 10.454, 5.247], [1.917, 5.953, 7.705], [3.85, 1.557, 8.457], [6.113, 4.17, 6.206], [0.222, 0.944, 11.022], [8.664, 6.755, 9.064], [0.476, 5.123, 15.424], [3.77, 0.312, 13.465], [1.891, 1.73, 6.1], [5.171, 9.845, 7.386], [10.387, 2.412, 10.461], [8.015, 0.734, 6.916], [0.844, 2.901, 6.604], [6.696, 9.229, 14.354], [9.223, 9.119, 5.749], [2.683, 10.059, 7.532], [0.941, 3.118, 8.218], [10.473, 9.017, 9.434], [7.871, 8.164, 9.168], [2.395, 0.167, 6.045], [2.605, 6.587, 14.832], [4.668, 7.956, 11.759], [8.362, 2.306, 6.737], [0.732, 10.348, 9.96], [4.749, 7.971, 5.328], [0.517, 7.113, 5.866], [4.431, 6.442, 5.713], [8.901, 9.295, 9.699], [0.293, 8.938, 7.865], [1.608, 1.094, 12.045], [5.069, 9.499, 5.786], [2.692, 3.894, 14.55], [6.712, 2.11, 17.086], [9.208, 3.66, 15.373], [4.009, 9.023, 19.653], [5.126, 7.275, 19.942], [6.492, 0.272, 21.414], [1.247, 5.104, 12.926], [4.008, 5.529, 19.653], [5.124, 0.274, 19.939], [10.518, 2.021, 15.971], [7.011, 2.698, 12.637], [7.79, 9.018, 21.042], [4.009, 2.026, 19.651], [10.565, 7.231, 17.841], [9.26, 5.521, 19.653], [6.536, 2.018, 19.455], [8.934, 0.268, 21.464], [8.444, 4.99, 14.077], [2.274, 3.16, 12.473], [2.541, 9.022, 21.046], [1.133, 5.539, 17.411], [3.685, 3.776, 21.465], [2.509, 4.025, 17.344], [2.936, 1.69, 16.383], [8.934, 3.766, 21.463], [5.124, 3.777, 19.939], [8.939, 7.27, 21.47], [7.786, 2.017, 21.04], [1.407, 8.795, 17.402], [7.738, 9.178, 15.656], [5.374, 2.091, 15.492], [2.539, 2.024, 21.041], [4.018, 7.312, 16.098], [1.243, 3.774, 21.415], [9.261, 9.018, 19.653], [9.389, 0.315, 16.251], [4.851, 5.437, 15.971], [10.378, 7.27, 19.945], [10.374, 3.769, 19.94], [1.29, 9.013, 19.462], [7.789, 5.519, 21.042], [0.393, 0.239, 17.803], [6.503, 9.262, 17.334], [3.69, 7.276, 21.472], [1.363, 2.229, 17.382], [6.668, 0.198, 13.691], [4.083, 2.919, 12.453], [5.31, 0.265, 17.642], [6.537, 9.016, 19.458], [6.497, 7.27, 21.416], [4.041, 3.527, 16.105], [5.292, 3.538, 17.79], [6.493, 3.773, 21.414], [2.538, 5.525, 21.045], [2.609, 6.992, 17.503], [1.286, 2.018, 19.457], [8.09, 1.801, 15.444], [8.429, 1.374, 13.232], [6.537, 5.52, 19.457], [3.029, 9.192, 16.392], [1.287, 5.518, 19.46], [10.5, 3.861, 17.828], [7.899, 0.359, 17.617], [3.685, 0.276, 21.464], [9.258, 2.017, 19.65], [10.11, 7.82, 13.589], [1.247, 7.269, 21.42], [1.243, 0.274, 21.415], [6.888, 8.176, 13.15], [7.581, 4.586, 12.168], [5.54, 7.425, 17.663], [10.375, 0.268, 19.94], [3.979, 0.223, 15.584], [9.963, 6.022, 13.306], [5.331, 1.7, 13.268], [6.312, 5.301, 17.385], [10.613, 9.078, 15.901], [1.513, 9.693, 13.847], [7.693, 3.91, 16.8], [5.354, 8.932, 15.329]]}, "run_times": ["melt and quench of 2 cells with the learned potential PET-MAD, 64 runs (152 atoms): 2,771 to 5,399 s each on 4 vCPUs (AMD EPYC, Intel Xeon).", "r²SCAN relaxation, 128 runs (152 atoms): 72 to 537 s each on 16 vCPUs (AMD EPYC, Intel Xeon).", "HSE06 single point, 4 runs (152 atoms): 340 to 747 s each on 16 vCPUs (AMD EPYC, Intel Xeon)."]}